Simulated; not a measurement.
{"formula": "NaSi17", "space_group": "Fd-3m", "property": "relaxed structure and formation energy", "method": {"name": "r²SCAN", "program": "dft", "known_error": "On alloys and other crystals with few anions or none in our tests, it missed measured formation enthalpies by 0.05 eV per atom and volumes by 1.5% on average. Its competing phases and elements may have used any of our builds. Put on one zero, their energies agreed within 0.13 meV per atom in nine of ten, but about one magnetic run in fifty ended in another state."}, "notes": ["A learned potential took the relaxation's first steps, and DFT finished it. No distortion of lower symmetry was looked for, except any that an order of spins or orbitals brings, so the crystal may be unstable against one.", "The hull is built from a list of measured and predicted phases of these elements, in the same method. Most of those were relaxed by a learned potential and then loosely by DFT, which in a few left the potential's cell as it was.", "The states at the Fermi level are averaged over about 0.1 eV.", "A label such as Si1 counts that element's sites, in the structure's order.", "The formation energy is relative to bcc Na and diamond Si.", "Our list of phases has no other structure of this formula, so none was compared."], "values": {"formation_energy_eV_per_atom": 0.055, "energy_above_hull_meV_per_atom": 63, "cohesive_energy_eV_per_atom": 4.41, "band_gap_eV": 0.0, "states_at_fermi_level_per_eV_per_atom": 0.13, "unenhanced_sommerfeld_coefficient_mJ_per_K2_per_mol_of_atoms": 0.32, "density_g_per_cm3": 2.11, "volume_Å3_per_atom": 21.89, "magnetic_order": "none", "dimensions_of_bonding": 3, "is_polar": false, "nearest_neighbours_Å": {"Si–Si": 2.34, "Na–Si": 3.91}, "neighbours": {"Na": "28 Si (12 at 3.91, 12 at 3.99 and 4 at 4.01 Å)", "Si1": "4 Si at 2.34 Å [tetrahedron]", "Si2": "4 Si (1 at 2.34 and 3 at 2.36 Å) [tetrahedron]", "Si3": "4 Si (2 at 2.35, 1 at 2.36 and 1 at 2.40 Å) [tetrahedron, angles 106 to 120°]"}, "lowest_mixture_of_other_formulas": [{"formula": "Si", "share_of_atoms": 0.889}, {"formula": "NaSi", "space_group": "C2/c", "share_of_atoms": 0.111, "formation_energy_eV_per_atom": -0.069, "structure_is_from": "the Materials Project"}], "energy_above_that_mixture_meV_per_atom": 63}, "structure": {"origin_choice": 2, "cell": {"a": 14.663}, "sites": [["Na", "8a", 0.125, 0.125, 0.125], ["Si", "8b", 0.375, 0.375, 0.375], ["Si", "32e", 0.2828, 0.2828, 0.2828], ["Si", "96g", 0.0672, 0.0672, 0.8708]], "relaxed_in": "r²SCAN", "before_relaxation": {"source": "a calculated one from the Open Quantum Materials Database", "space_group": "Fd-3m", "origin_choice": 2, "cell": {"a": 14.699}, "sites": [["Na", "8a", 0.125, 0.125, 0.125], ["Si", "8b", 0.375, 0.375, 0.375], ["Si", "32e", 0.2826, 0.2826, 0.2826], ["Si", "96g", 0.0673, 0.0673, 0.8709]]}}, "notes_on_the_results": {"notes": ["No moments survive from a start with parallel spins.", "Its Fermi level lies about 0.3 eV above a gap of about 1.2 eV, with 2 electrons between them for every 36 atoms."]}, "run_times": {"relaxation_and_ground_state": ["The learned potential PET-MAD, first guess at the structure, which DFT may not use (36 atoms): 9 s on 4 vCPUs (AMD EPYC).", "r²SCAN single point, 2 runs (36 atoms): 23 s (4×4×4 k-mesh, light settings) and 25 s (16 k-points, spin-polarised) on 4 vCPUs (Intel Xeon).", "r²SCAN single point (36 atoms, 4×4×4 k-mesh, spin-polarised, light settings): 13 s on 16 vCPUs (Intel Xeon).", "r²SCAN relaxation, 2 runs (36 atoms): 12 s (5×5×5 k-mesh, 2 steps) and 20 s (4×4×4 k-mesh, 5 steps) on 16 vCPUs (Intel Xeon).", "r²SCAN single point with band energies (36 atoms, 4×4×4 k-mesh, bands at 32 k-points): 16 s on 16 vCPUs (Intel Xeon).", "Together these used 20 vCPU-minutes."]}}